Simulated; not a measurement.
{"formula": "TlAc(PO4)2", "space_group": "R-3", "property": "band gap", "method": {"name": "HSE06, without phonons or spin–orbit coupling, but for the values that name the coupling", "program": "dft", "known_error": "In our tests on crystals other than halides to which it gave 4 to 6 eV, HSE06 missed 14 measured band gaps by 0.4 eV on average, nearly always too narrow, and 28 edges of absorption by as much, either way."}, "notes": ["HSE06's band edges were sought on its k-mesh, at points where the ground state's bands lie at or near their edges, and where its own levels pointed to a narrower gap. So a place that symmetry doesn't fix is usually taken from those bands, and is only rough.", "The change that spin–orbit coupling makes to the gap is from HSE06 made self-consistent with it.", "Coordinates of k are in the reciprocal axes of the conventional cell."], "values": {"band_gap_eV": 4.54, "gap_type": "indirect", "valence_top_at": "near k = (0.15, 0.42, 0.9)", "conduction_bottom_at": "Γ", "least_direct_gap_eV": 4.67, "least_direct_gap_at": "Γ", "band_gap_with_spin_orbit_eV": 4.52, "least_direct_gap_with_spin_orbit_eV": 4.61}, "structure": {"cell": {"a": 4.914, "c": 21.681}, "sites": [["Tl", "3a", 0, 0, 0], ["Ac", "3b", 0, 0, 0.5], ["P", "6c", 0, 0, 0.2497], ["O", "6c", 0, 0, 0.1786], ["O", "18f", 0.0185, 0.3086, 0.2704]], "relaxed_in": "r²SCAN", "starting_structure": "a calculated one from the Alexandria database"}, "ground_state": {"method": "r²SCAN", "program": "dft", "energy_above_hull_meV_per_atom": 32, "band_gap_eV": 3.41, "band_gap_with_spin_orbit_eV": 3.42, "magnetic_order": "none"}, "run_times": {"this_property": ["HSE06 single point with band energies (12 atoms, 32 k-points, bands at 1 k-point): 12 s on 16 vCPUs (Intel Xeon).", "HSE06+SOC single point with band energies (12 atoms, 32 k-points, bands at 1 k-point): 2.2 min on 32 vCPUs (Intel Xeon).", "Together these used 73 vCPU-minutes."]}}